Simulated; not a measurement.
{"formula": "Hf2MnNi9", "space_group": "P4/mmm", "property": "magnetocrystalline anisotropy and orbital moments", "method": {"name": "r²SCAN with spin–orbit coupling, in the projected form, by second variation, summed by tetrahedra", "program": "dft", "known_error": "On 20 ferromagnetic metals in our tests, given their measured structures and orders, it had the measured easy direction for 16 and the anisotropy constant within a factor of two for 10, but another order can reverse its sign. r²SCAN has no unique form for spins that can tilt. On 60 random magnets with small cells, in the DFT code but with smearing, older PAW data and coarser k-meshes, the spin–orbit part in its multicollinear form, which we trust less, differed from the projected form's by a median of 21%, and had the other sign for 6. In the projected form, second variation came within 10% of self-consistent runs for 56 of the 58 of those that had both."}, "notes": ["These values belong to the calculated collinear order, which may well not be the real one, and another order would have others.", "With so heavy an element, second variation can be a third off a self-consistent result.", "The anisotropy is for 0 K, and includes the dipolar energy. We haven't tested the orbital moments against measurements.", "An element's sites are numbered as they come in the structure.", "The remaining notes are on the crystal's structure and ground state.", "r²SCAN can give a metal moments that are too large, or that the real one lacks, and can choose the wrong order."], "caution": "The crystal's structure or ground state is in some doubt; see the notes after the results.", "structure": {"cell": {"a": 3.659, "c": 10.904}, "sites": [["Hf", "2g", 0, 0, 0.3277], ["Mn", "1a", 0, 0, 0], ["Ni", "1c", 0.5, 0.5, 0], ["Ni", "2e", 0, 0.5, 0.5], ["Ni", "2h", 0.5, 0.5, 0.3307], ["Ni", "4i", 0, 0.5, 0.1579]], "relaxed_in": "r²SCAN", "starting_structure": "a calculated one from the Alexandria database"}, "values": {"anisotropy_constant_MJ_per_m3": -0.4, "anisotropy_energy_meV_per_magnetic_atom": -0.18, "easy_plane_at_right_angles_to": "c", "direction_is_clear_of_the_k_point_error": true, "field_that_turns_it_out_of_the_plane_T": 2.2, "spin_magnetisation_T": 0.45, "orbital_moments_μB": {"spins along c": {"Mn": 0.018, "Ni1": 0.03, "Ni4": 0.025}, "spins along a": {"Mn": 0.017, "Ni1": 0.037, "Ni4": 0.021}}}, "ground_state": {"method": "r²SCAN", "program": "dft", "energy_above_hull_meV_per_atom": 38, "magnetic_order": "ferromagnetic", "kind_of_order_is_decided_in_this_method": false}, "notes_on_the_results": {"notes": ["Spin–orbit coupling is added to the collinear state by second variation. In r²SCAN the spin moments within atomic spheres are Hf −0.04, Mn 3.72, Ni1 0.66, Ni4 0.44 μB. The magnetic atoms are taken to be those of Mn and Ni1.", "The spins lie in the plane at right angles to c. Along c they cost 0.184 meV per magnetic atom more, so K = −0.40 MJ/m³, to within about 0.05 from the k-points and how they are summed.", "In meV per magnetic atom, the energy along a less that along c is made of −0.100 from spin–orbit coupling in second variation with smearing, −0.017 from removing the smearing and −0.067 from the dipolar fields between the atoms (without a sample's shape). Half the change in each element's spin–orbit energy is Hf −0.081, Mn +0.013, Ni +0.022. That splits what two elements cause together equally between them, and would add up to the first part if second order were exact. Here the shares add up to −0.046, which is far from it, so they are at best a rough guide to which element causes the anisotropy.", "Orbital moments are means over a site's atoms, projected on orthogonalised (Löwdin) atomic orbitals, in second variation, and positive where parallel to the atom's spin.", "As a magnet it has no easy axis, and so no magnetic hardness.", "The dipolar part is summed over the spin density of the run without spin–orbit coupling. It leaves out each atom's field on itself, taking an atom to be all the points that lie nearest to it.", "In its projected form, r²SCAN sees the spin density only along the direction that is being tested, so a tilt of the spins away from that direction has no exchange field.", "By the DFT code's own check, second variation's spin–orbit part may be off even in sign, through terms of higher order in the coupling or too coarse a k-mesh.", "The finest k-mesh has 2,304 points. The directions' energies are summed on it by tetrahedra, which have no smearing but converge more slowly with the k-mesh. The density, the spin and orbital moments and the elements' shares have a Gaussian smearing of 0.1 eV. The PAW data and the cutoff, of 528 eV, are the defaults of the DFT code.", "The remaining notes are on the crystal's structure and ground state.", "The magnetic order is undecided, since the lowest states are too close to rank with confidence."]}, "run_times": {"this_property": ["r²SCAN single point (12 atoms, 288 k-points, spin-polarised): 24 s on 4 vCPUs (Intel Xeon).", "NumPy and SciPy, dipolar sum over the spin density: 7 s on 4 vCPUs (Intel Xeon).", "r²SCAN single point with force-theorem magnetic anisotropy, continued from the converged state (12 atoms, 288 k-points, 2,304-point k-mesh for the non-self-consistent bands, spin-polarised): 5.2 min on 4 vCPUs (Intel Xeon).", "Together these used 23 vCPU-minutes."]}}